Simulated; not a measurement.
{"formula": "CaYAuS3", "space_group": "Cmcm", "property": "orbital make-up of the electronic states", "method": {"name": "r²SCAN, with Löwdin's projections of the states", "program": "our DFT code", "known_error": "In our tests on 61 crystals, our DFT code and VASP agreed within 0.05 eV on a centre and 1 point on a share nine times in ten, but another choice of orbitals often changes a share by 10 to 60% of itself, and typically moves a centre by 0.1 eV, or by 0.3 for an early metal's d and 0.7 for a metal's p."}, "notes": ["Our DFT code projects the states on free atoms' orbitals, made orthogonal by Löwdin's method, and our own script averages over energy, so counts and shares are approximate.", "A shell's centre is the mean energy of the middle 80% of its filled states, over all its element's atoms, and its marks are the means around their 10% and 90% points. Its count includes its share of the bonds, so a formally empty shell has one too.", "Energies are from the valence-band top, and states are counted down to −12 eV, or −17 for Y 4d and S 3p. A shell may have gaps between its marks, so its centre is a mean and needn't be a level. Weight in a distant band can pull a mark far out, and the centre too.", "The shares of the highest filled and the lowest empty state are means over any states that are degenerate with them. Those within 0.3 eV can differ, since a flatter band nearby can outweigh that state.", "The rest of the states lies in shells that aren't named, such as most elements' outer s, or in no orbital, as between the atoms. At the lowest empty state it is so large that the named shells are a poor description. Most metals' empty p shells aren't projected on, so their neighbours' counts and shares take in part of that weight.", "The empty d shell of Ca is projected on for the shares, and not for the counts.", "The d shells of Ca and Y are wide enough to take in part of the neighbours' states, so their weight in the filled states can be too high.", "These states are calculated without spin–orbit coupling, which would split Au 5d.", "The remaining notes are on the crystal's structure and ground state.", "The gap in r²SCAN is typically 20 to 30% too narrow, by our tests."], "structure": {"cell": {"a": 3.908, "b": 12.927, "c": 10.347}, "sites": [["Ca", "4c", 0, 0.2416, 0.25], ["Y", "4a", 0, 0, 0], ["Au", "4c", 0, 0.5287, 0.25], ["S", "4c", 0, 0.9011, 0.25], ["S", "8f", 0, 0.3561, 0.5616]], "relaxed_in": "r²SCAN", "starting_structure": "a calculated one from the Open Quantum Materials Database"}, "values": {"filled_shells": {"Y 4d": {"electrons_per_atom": 1.9, "centre_eV": null, "lower_mark_eV": null, "upper_mark_eV": -1.1}, "Au 5d": {"electrons_per_atom": 9.5, "centre_eV": -4.02, "lower_mark_eV": -5.2, "upper_mark_eV": -1.2}, "S 3p": {"electrons_per_atom": 4.9, "centre_eV": -2.79, "lower_mark_eV": -5.1, "upper_mark_eV": -0.8}}, "shares_within_0.3_eV_of_the_valence_band_top_percent": {"S 3p": 70, "Au 5d": 22, "Ca 3d": 3, "Y 4d": 2, "the rest": 3}, "shares_within_0.3_eV_of_the_conduction_band_bottom_percent": {"Y 4d": 57, "Ca 3d": 16, "S 3p": 10, "Au 5d": 3, "the rest": 14}, "shares_of_the_highest_filled_state_percent": {"S 3p": 74, "Au 5d": 21, "Ca 3d": 2, "the rest": 4}, "shares_of_the_lowest_empty_state_percent": {"Y 4d": 21, "S 3p": 20, "the rest": 59}}, "ground_state": {"method": "r²SCAN", "program": "our DFT code", "energy_above_hull_meV_per_atom": 138, "magnetic_order": "none"}, "notes_on_the_results": {"notes": ["Part of Y 4d lies far down, among the s bands, which pull its lower mark down to −11.5 eV, and can pull its centre too, which comes out at −3.73 eV, so neither is given as a value."]}, "run_times": {"this_property": ["Our DFT code, r²SCAN single point with density of states, 2 runs (12 atoms, 147 k-points, 1,350-point k-mesh for the density of states): 24 to 29 s each on 16 vCPUs (AMD EPYC).", "Of these, the runs added for the analysis of the shells (methods run: r²SCAN) used 7.7 vCPU-minutes.", "Of these, the runs added for the analysis of the band edges (methods run: r²SCAN) used 6.4 vCPU-minutes.", "A calculation may also rest on runs that weren't added for it."]}}